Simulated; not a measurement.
{"material": "amorphous Hf₄₀Ta₂₃Te₃₇ oxide", "family": "optical oxide films and glasses", "design": {"base": "Hf", "second": "Ta", "second_percent": 23, "third": "Te", "third_percent": 37, "fourth": null, "fourth_percent": 0}, "nominal_atomic_percent": {"Hf": 12.84, "O": 67.9, "Ta": 7.38, "Te": 11.88}, "method": "One cell of this glass, which learned potentials quenched from the melt and DFT then relaxed. One cell's values scatter about the glass's. Springs kept the hot anions from pairing. So fast a quench leaves more disorder than a real glass has, and the composition may really crystallise or unmix. VASP then calculated the cells in r²SCAN+rVV10 at one k-point, without spin. A cell counts as relaxed if no force is over 0.15 eV/Å. A learned potential proposes how the ions follow a strain or a field, and directions in which it slides are pinned. That can leave one cell's modulus a fifth too high. The moduli are Voigt's averages, an upper bound. Neighbours are counted within 1.32 times the cation's usual distance to its three nearest anions, and their means are over the cations. The mean bond length averages each kind of bond's median. The formation energy is from the elements' crystals and molecules, whose runs had their own cutoff and k-meshes, with no correction. The electrons' responses are plain r²SCAN's. The spectrum is of independent electrons on a finer mesh, with the empty bands raised by HSE06's shift. Tauc's line is fitted where α is 30,000 to 200,000 per cm, and no gap is given where it ends well below the cells' lowest transitions. The index is at 633 nm, from ε∞ in a finite field, with that spectrum's dispersion.", "check_against_measurements": {"summary": "Against measurements on dense films and bulk glasses of oxides and oxynitrides, this method's mean error, and its root-mean-square error in a change, were: density 1% low and 5% (45 cases); Young's modulus 18% low and 21% (29 cases); index 1% high and 3% (34 cases); dielectric constant κ 3% low and 37% (76 cases); Tauc gap 13% low and 23% (31 cases, and 1 with no value). Over amorphous materials of all sorts, they were 1% high and 2% for 50 bond lengths, and 1% high and 13% for 53 coordination numbers. No formation energy or thermal conductivity was compared.", "properties": {"density": {"bar": "met", "least_change_taken_as_resolved": "12%"}, "Young's modulus": {"bar": "missed, with an error in a change of 21% (23% among films), against a bar of 11% and 64% for predicting no change", "least_change_taken_as_resolved": "26%"}, "refractive index": {"bar": "missed, with an error in a change of 4.1% among films, against a bar of 3.5% and 19% for predicting no change", "least_change_taken_as_resolved": "7%"}, "dielectric constant κ": {"bar": "missed, with an error in a change of 37% (45% among films), against a bar of 15% and 90% for predicting no change", "least_change_taken_as_resolved": "57%"}, "Tauc gap": {"bar": "missed, with an error in a change of 23%, against a bar of 9% and 39% for predicting no change", "least_change_taken_as_resolved": "26%"}, "mean bond length": {"bar": "missed, with an error in a change of 2.7% among films, against a bar of 2% and 22% for predicting no change", "least_change_taken_as_resolved": "4%"}, "mean coordination number": {"bar": "missed, with an error in a change of 13% (15% among films), against a bar of 10% and 69% for predicting no change", "least_change_taken_as_resolved": "17%"}}}, "atoms_in_the_cell": {"Hf": 13, "O": 70, "Ta": 8, "Te": 12}, "density_g_per_cm3": 7.465, "youngs_modulus_gpa": 103.229, "mean_coordination": 5.636, "mean_bond_length_angstrom": 2.048, "formation_energy_ev_per_atom": -2.618, "static_dielectric_constant": 20.81, "refractive_index": 2.137, "tauc_gap_ev": 4.16, "bulk_modulus_gpa": 72.182, "shear_modulus_gpa": 40.91, "electronic_dielectric_constant": 4.366, "hse06_gap_between_levels_at_gamma_ev": 4.315, "failures": [], "structure_from_the_learned_potential": {"cubic_cell_side_angstrom": 11.271, "positions_angstrom": {"Hf": [[0.049, 1.238, 6.994], [11.159, 0.919, 10.394], [9.17, 10.115, 1.172], [5.817, 8.694, 11.241], [10.172, 3.925, 8.627], [10.129, 11.064, 4.11], [11.146, 6.808, 7.898], [2.283, 2.275, 1.019], [11.084, 4.387, 5.218], [4.965, 5.653, 2.283], [2.703, 5.211, 6.934], [6.876, 8.209, 3.206], [2.663, 1.988, 8.868]], "O": [[0.872, 2.465, 5.6], [9.404, 5.728, 8.617], [10.769, 6.635, 5.813], [0.594, 0.599, 3.583], [4.238, 0.796, 9.17], [10.175, 4.361, 1.399], [9.554, 0.675, 5.907], [5.706, 3.381, 9.686], [6.128, 10.228, 9.905], [8.233, 0.733, 8.237], [2.096, 9.359, 2.226], [2.168, 0.569, 7.335], [5.006, 9.213, 3.515], [7.188, 1.048, 5.182], [9.303, 0.665, 2.444], [11.085, 7.11, 9.976], [4.119, 8.161, 10.155], [7.351, 9.298, 1.39], [0.276, 8.802, 7.559], [2.804, 0.817, 2.309], [10.904, 11.18, 8.622], [5.691, 7.429, 1.612], [6.938, 7.469, 10.046], [6.095, 4.197, 1.141], [9.066, 6.19, 0.131], [4.136, 9.8, 7.506], [0.017, 7.67, 1.278], [5.577, 3.921, 3.632], [7.131, 3.423, 5.916], [6.877, 5.818, 6.319], [1.918, 6.744, 8.012], [6.431, 6.217, 3.646], [0.188, 5.512, 3.524], [3.228, 3.386, 7.57], [8.064, 2.424, 0.843], [10.136, 9.534, 2.822], [9.106, 0.267, 10.943], [7.987, 3.475, 3.102], [0.374, 4.77, 7.294], [1.584, 3.033, 2.944], [3.307, 6.336, 3.142], [1.896, 1.02, 10.657], [7.539, 10.095, 3.91], [4.109, 5.619, 8.706], [0.088, 2.026, 0.948], [0.011, 10.421, 0.416], [9.824, 9.188, 5.317], [4.507, 10.065, 0.961], [5.134, 0.472, 3.397], [9.195, 8.04, 8.046], [9.133, 4.93, 4.952], [0.056, 4.527, 10.187], [2.809, 3.425, 10.45], [4.377, 5.739, 0.098], [4.479, 2.095, 0.658], [1.375, 5.462, 1.191], [4.182, 6.333, 6.037], [9.206, 8.919, 10.784], [6.406, 8.301, 5.397], [2.003, 4.797, 5.052], [9.637, 2.421, 9.966], [9.875, 2.852, 6.856], [0.453, 10.812, 5.893], [3.45, 4.073, 1.798], [0.586, 2.267, 8.725], [10.362, 2.929, 3.807], [7.914, 3.378, 8.332], [2.984, 10.68, 4.804], [8.744, 7.321, 3.598], [6.036, 1.885, 7.446]], "Ta": [[10.973, 5.758, 0.258], [7.369, 4.795, 4.628], [8.796, 7.34, 9.943], [8.108, 1.813, 6.71], [9.811, 2.679, 2.087], [4.584, 3.77, 11.111], [1.974, 5.037, 2.969], [3.791, 10.36, 2.583]], "Te": [[2.28, 10.078, 6.473], [3.146, 6.572, 9.991], [2.047, 1.6, 4.215], [6.078, 3.753, 7.789], [1.193, 8.93, 0.589], [6.042, 10.816, 4.807], [9.904, 9.704, 7.33], [5.463, 10.972, 8.295], [7.933, 1.62, 10.27], [10.496, 7.692, 4.155], [5.696, 7.238, 6.748], [6.401, 2.672, 2.339]]}}, "structure_relaxed_by_dft": {"cubic_cell_side_angstrom": 11.261, "positions_angstrom": {"Hf": [[0.073, 1.24, 6.977], [11.141, 0.92, 10.402], [9.141, 10.115, 1.166], [5.795, 8.642, 11.209], [10.196, 3.912, 8.641], [10.137, 11.046, 4.095], [11.147, 6.811, 7.915], [2.35, 2.288, 1.004], [11.047, 4.367, 5.222], [4.936, 5.665, 2.285], [2.668, 5.097, 6.99], [6.871, 8.202, 3.195], [2.662, 1.91, 8.894]], "O": [[0.891, 2.45, 5.574], [9.433, 5.723, 8.613], [10.731, 6.601, 5.832], [0.613, 0.602, 3.552], [4.277, 0.778, 9.167], [10.168, 4.364, 1.397], [9.588, 0.708, 5.874], [5.753, 3.433, 9.68], [6.137, 10.205, 9.913], [8.298, 0.768, 8.207], [2.03, 9.386, 2.283], [2.156, 0.534, 7.334], [5.014, 9.19, 3.503], [7.218, 1.034, 5.162], [9.286, 0.662, 2.433], [11.082, 7.128, 9.972], [4.185, 8.11, 9.955], [7.321, 9.303, 1.374], [0.29, 8.79, 7.536], [2.862, 0.819, 2.29], [10.899, 11.137, 8.606], [5.72, 7.418, 1.605], [6.934, 7.413, 10.028], [6.04, 4.269, 1.053], [9.066, 6.221, 0.171], [4.106, 9.808, 7.505], [0.028, 7.692, 1.26], [5.568, 3.929, 3.554], [7.115, 3.41, 5.886], [6.921, 5.809, 6.291], [1.995, 6.736, 8.111], [6.406, 6.227, 3.661], [0.179, 5.493, 3.553], [3.238, 3.294, 7.564], [8.039, 2.456, 0.776], [10.119, 9.515, 2.806], [9.08, 0.273, 10.916], [7.94, 3.464, 3.021], [0.448, 4.779, 7.325], [1.599, 3.016, 2.931], [3.302, 6.35, 3.202], [1.896, 0.982, 10.661], [7.541, 10.074, 3.92], [3.933, 5.336, 9.045], [0.054, 2.024, 0.928], [11.249, 10.424, 0.428], [9.836, 9.177, 5.316], [4.404, 9.924, 0.932], [5.166, 0.435, 3.347], [9.229, 8.042, 8.059], [9.111, 4.906, 4.88], [0.079, 4.558, 10.185], [2.72, 3.401, 10.438], [4.238, 5.871, 0.211], [4.457, 2.254, 0.571], [1.361, 5.484, 1.24], [4.216, 6.221, 6.234], [9.182, 8.933, 10.756], [6.35, 8.285, 5.411], [2.005, 4.776, 5.087], [9.625, 2.422, 9.95], [9.905, 2.894, 6.822], [0.465, 10.795, 5.873], [3.426, 4.114, 1.813], [0.585, 2.256, 8.721], [10.348, 2.918, 3.795], [7.934, 3.396, 8.307], [2.991, 10.67, 4.779], [8.74, 7.318, 3.606], [6.074, 1.876, 7.454]], "Ta": [[10.969, 5.774, 0.291], [7.339, 4.765, 4.566], [8.801, 7.333, 9.941], [8.13, 1.831, 6.675], [9.781, 2.677, 2.074], [4.485, 3.989, 10.953], [1.985, 5.033, 3.007], [3.781, 10.322, 2.587]], "Te": [[2.283, 10.05, 6.431], [3.003, 6.674, 9.991], [2.06, 1.595, 4.186], [6.097, 3.735, 7.787], [1.202, 8.974, 0.62], [6.05, 10.823, 4.79], [9.915, 9.715, 7.355], [5.47, 10.919, 8.295], [7.92, 1.619, 10.227], [10.479, 7.678, 4.179], [5.759, 7.196, 6.779], [6.337, 2.709, 2.182]]}}, "run_times": ["melt and quench on the learned potential PET-MAD-S 1.6 (with VASP's single points, to correct its pressure), 6 runs (96 to 103 atoms): 6,931 to 12,001 s each on 4 vCPUs (AMD EPYC).", "r²SCAN+rVV10 relaxation in VASP, 6 runs (96 to 103 atoms): 435 to 1,520 s each on 16 vCPUs (AMD EPYC).", "r²SCAN response to a field in VASP, 4 runs (96 to 103 atoms): 995 to 2,765 s each on 16 vCPUs (AMD EPYC, Intel Xeon).", "r²SCAN+rVV10 force constants in VASP, 4 runs (96 to 103 atoms): 605 to 895 s each on 16 vCPUs (AMD EPYC, Intel Xeon).", "r²SCAN+rVV10 elastic constants in VASP, 6 runs (96 to 103 atoms): 1,066 to 1,827 s each on 16 vCPUs (AMD EPYC).", "HSE06 levels in VASP, 4 runs (96 to 103 atoms): 241 to 293 s each on 16 vCPUs (AMD EPYC, Intel Xeon).", "r²SCAN optical spectrum in VASP, 4 runs (96 to 103 atoms): 460 to 1,073 s each on 16 vCPUs (AMD EPYC, Intel Xeon)."]}